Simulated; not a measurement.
{"formula": "Rb4K2SbAs", "space_group": "P-6m2", "property": "effective masses", "method": {"name": "r²SCAN+rVV10 without spin–orbit coupling or phonons, as the bare bands' conductivity masses, averaged over each edge's carriers at 300 K", "program": "The DFT code and BoltzTraP2 26.3.1", "known_error": "In our tests against HSE06 with spin–orbit coupling, r²SCAN's mean masses were 8% off for the electrons of 12 semiconductors and 13% off for the holes of nine, which were mostly too light."}, "notes": ["A carrier's mass is the harmonic mean over directions.", "The distance to the next band is the least at one k-point, among the states within 0.1 eV of the edge.", "Spin–orbit coupling on its heavy atoms can change the masses markedly."], "caution": "Some of these results are doubtful; see the notes after them.", "values": {"electron_mass_mₑ": 0.17, "electron_masses_by_direction_mₑ": {"in the ab plane": 0.19, "along c": 0.14}, "electron_density_of_states_mass_mₑ": 0.16, "effective_density_of_conduction_states_at_300_K_per_cm3": 1.6e+18, "conduction_bottom_at": "Γ", "distance_to_the_next_conduction_band_eV": 2.09, "hole_mass_mₑ": 3.0, "hole_masses_by_direction_mₑ": {"in the ab plane": 2.8, "along c": 3.4}, "hole_density_of_states_mass_mₑ": 7.3, "effective_density_of_valence_states_at_300_K_per_cm3": 5e+20, "valence_top_at": "M", "distance_to_the_next_valence_band_eV": 0.0}, "structure": {"cell": {"a": 5.988, "c": 10.992}, "sites": [["Rb", "2g", 0, 0, 0.3387], ["Rb", "2h", "1/3", "2/3", 0.1724], ["K", "1e", "2/3", "1/3", 0], ["K", "1f", "2/3", "1/3", 0.5], ["Sb", "1a", 0, 0, 0], ["As", "1d", "1/3", "2/3", 0.5]], "relaxed_in": "r²SCAN+rVV10", "starting_structure": "a calculated one from the Open Quantum Materials Database"}, "ground_state": {"method": "r²SCAN+rVV10", "program": "dft", "energy_above_hull_meV_per_atom": 6, "magnetic_order": "none"}, "notes_on_the_results": {"notes": ["With spin–orbit coupling the valence top is at H, so the holes' masses may differ from these.", "The remaining notes are on the crystal's structure and ground state.", "In r²SCAN+rVV10, a gap as narrow as this crystal's is often half the real one, or less."]}, "run_times": {"this_property": ["r²SCAN+rVV10 single point with band energies, 2 runs (8 atoms, 81 k-points): 21 s (bands at 24 k-points) and 22 s (bands at 25 k-points) on 4 vCPUs (Intel Xeon).", "r²SCAN+rVV10 single point with band energies, 4 runs (8 atoms, 81 k-points): from 10 s (bands at 136 k-points) to 28 s (bands at 320 k-points) on 16 vCPUs, summing to 69 s.", "BoltzTraP2, band interpolation and Boltzmann transport (8 atoms, 6 bands, 252 irreducible k-points): 12 s on 4 vCPUs (AMD EPYC).", "Together these used 22 vCPU-minutes."]}}